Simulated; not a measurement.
{"material": "amorphous Si₅₆Ca₄₄ oxynitride with 18% N", "nominal_atomic_percent": {"Ca": 18.1, "N": 10.6, "O": 48.27, "Si": 23.03}, "how_its_cells_were_made": "The learned potential PET-MAD-S 1.6 cooled 6 melts of about 97 atoms (starting temperature 3700 to 4200 K) at 82 to 92 K/ps, with its pressure corrected to DFT's, to 45% of their starting temperature, and then to 300 K in a few ps. VASP, in r²SCAN+rVV10 without spin, then relaxed each glass's atoms and volume at 0 K. Springs kept the hot anions from pairing. So fast a quench leaves more disorder than a real glass has, and the composition may really crystallise or unmix.", "cell": "Number 4 of 6. One cell's values scatter about the glass's.", "atoms_in_the_cell": {"Ca": 17, "N": 10, "O": 46, "Si": 22}, "structure": {"method": "A learned potential's quench, last relaxed in r²SCAN+rVV10 by our DFT code.", "cubic_cell_side_angstrom": 10.756, "positions_angstrom": {"Ca": [[7.77, 10.45, 7.2], [1.64, 1.84, 10.25], [1.05, 4.55, 4.95], [8.74, 2.18, 9.83], [1.64, 8.99, 10.59], [8.49, 5.46, 4.68], [6.46, 3.6, 2.36], [4.93, 2.23, 10.51], [8.92, 0.21, 3.79], [2.34, 1.66, 6.18], [4.47, 4.62, 5.52], [4.38, 7.26, 9.55], [6.71, 7.02, 7.45], [2.23, 7.49, 7.1], [8.8, 8.79, 10.12], [0.69, 5.51, 9.41], [9.74, 5.18, 1.54]], "N": [[9.96, 3.54, 6.16], [0.05, 0.75, 5.65], [5.8, 10.59, 0.62], [5.14, 5.03, 7.98], [3.85, 8.68, 0.95], [5.69, 9.39, 4.84], [10.23, 6.12, 7.02], [1.9, 7.34, 2.92], [8.59, 10.29, 1.34], [4.63, 7.19, 3.4]], "O": [[5.48, 1.32, 4.96], [0.09, 7.73, 9.16], [7.64, 5.45, 2.5], [6.62, 3.71, 4.59], [3.83, 10.48, 6.64], [2.98, 9.04, 8.76], [10.08, 6.77, 3.36], [5.91, 6.81, 0.99], [0.36, 9.17, 4.25], [2.88, 3.81, 6.96], [7.33, 2.03, 1.06], [4.26, 10.72, 2.86], [3.04, 8.68, 5.06], [3.26, 3.5, 9.6], [3.2, 0.46, 0.39], [4.37, 3.11, 1.96], [7.14, 8.04, 2.88], [6.7, 6.79, 5.2], [3.53, 6.15, 1.03], [0.12, 8.98, 1.74], [8.1, 1.59, 5.44], [8.54, 7.02, 0.66], [6.73, 3.29, 9.47], [0.15, 10.72, 10.61], [2.4, 0.91, 8.34], [4.95, 0.16, 8.89], [10.58, 0.91, 2.39], [8.91, 9.6, 5.51], [7.55, 0.0, 9.42], [2.28, 4.72, 2.75], [2.99, 2.99, 4.36], [0.28, 8.78, 6.83], [9.83, 4.1, 8.93], [6.2, 2.72, 6.98], [8.59, 8.26, 7.89], [10.42, 3.56, 3.18], [6.82, 0.44, 3.03], [2.77, 6.15, 5.24], [2.73, 5.92, 8.62], [7.78, 4.83, 7.41], [1.83, 2.36, 1.97], [4.67, 7.94, 6.95], [6.21, 8.55, 9.36], [0.9, 6.01, 0.78], [9.18, 1.37, 7.77], [10.46, 2.93, 0.61]], "Si": [[6.46, 3.97, 8.06], [5.5, 0.08, 3.9], [3.06, 7.32, 4.15], [2.98, 3.21, 2.76], [10.51, 9.82, 5.65], [6.66, 2.37, 5.47], [9.68, 1.87, 6.33], [4.5, 7.33, 1.67], [6.11, 7.82, 4.13], [9.51, 4.6, 7.42], [0.19, 2.5, 2.09], [3.47, 10.51, 8.29], [7.38, 6.86, 1.72], [2.1, 6.02, 1.81], [7.21, 0.45, 1.38], [3.51, 4.48, 8.32], [4.2, 10.29, 1.24], [10.08, 7.67, 7.69], [0.31, 8.02, 3.11], [6.12, 10.11, 9.76], [4.38, 9.12, 5.93], [10.23, 10.47, 1.29]]}}, "density": {"method": "The volume that VASP's r²SCAN+rVV10 gave after the learned potential's quench.", "known_error": "It was 4% from the measured density (root mean square) in 45 oxide glasses and dense films.", "g_per_cm3": 2.9}, "thermal_conductivity": {"method": "Calculated by the harmonic theory of Allen and Feldman, in r²SCAN+rVV10 without spin, by our plane-wave PAW DFT code. That relaxed the cell's atoms again at its volume, to 0.003 eV/Å, and found its force constants by perturbation theory, at 500 eV and Γ. They were interpolated to 4×4×4 wavevectors, with the long-ranged forces of the Born charges. A mode's diffusivity sums its couplings to the others by the heat flux, and we gave that sum's delta function a Gaussian's standard deviation of 1.4 meV, which is four spacings of the lower half of the modes. The modes have Bose–Einstein statistics, and the structure is frozen at every temperature. Anharmonicity, the long free paths of sound waves, any electrons' heat and a film's interfaces are left out.", "known_error": "It usually reads low, and it failed its check on films. For about 55 bulk oxide glasses at room temperature, it gave a median 0.8 of the measured value, and 0.65 to 1.1 for eight in ten. About a quarter of those were measured as diffusivities, which we multiplied by our own heat capacities. For 19 oxide and nitride films the median was 0.8 too, but that range was 0.5 to 1.6, and it predicted the changes between one laboratory's films no better than assuming none. In–Zn and In–Ga–Zn oxides read 0.45 to 0.75, and no oxide of Hf or Zr could be checked. Other temperatures are nearly unchecked, and the cold values can be much lower still, as Si₃N₄'s was at 100 K.", "at_300_k_w_per_m_k": 0.901, "along_x_y_and_z_at_300_k_w_per_m_k": [0.915, 0.891, 0.898], "by_temperature_w_per_m_k": {"100 K": 0.482, "150 K": 0.654, "200 K": 0.767, "250 K": 0.845, "300 K": 0.901, "400 K": 0.978, "500 K": 1.02, "600 K": 1.05}}, "dielectric_response": {"method": "Perturbation theory in r²SCAN+rVV10 by our DFT code, on a shifted 2×2×2 mesh, with the ions' part from the harmonic modes at Γ. One soft mode can dominate that part in a cell.", "known_error": "These weren't themselves checked against measurements. In 356 oxide cells both constants were a median 2% above those of a method in VASP, whose static constant erred by about 25% against measured oxides. That one was 1.6 to 1.8 times too high for five of nine films with much La or Zr, and only 0.4 to 0.6 of the four highest measured constants, those of Nb₂O₅, SrTa₂O₆, LaLuO₃ and a bismuth borate.", "electronic_dielectric_constant": 2.94, "static_dielectric_constant": 9.56, "mean_born_charges_e": {"Ca": 2.38, "N": -2.19, "O": -1.86, "Si": 3.05}}, "run_times": ["r²SCAN+rVV10 relaxation, perturbation theory with a field and Allen–Feldman sums in our DFT code (95 atoms): 391 s on 16 vCPUs (AMD EPYC)."]}